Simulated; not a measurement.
{"formula": "ZnB2S4O16", "space_group": "P2_1/c", "property": "relaxed structure and formation energy", "method": {"name": "r²SCAN", "program": "dft", "known_error": "On oxides and halides in our tests, it missed measured formation enthalpies by 0.07 eV per atom and volumes by 1% on average. Its competing phases and elements may have used any of our builds. Put on one zero, their energies agreed within 0.13 meV per atom in nine of ten, but about one magnetic run in fifty ended in another state."}, "notes": ["The hull is built from a list of measured and predicted phases of these elements, in the same method. Most of those were relaxed by a learned potential and then loosely by DFT, which in a few left the potential's cell as it was.", "A label such as S1 counts that element's sites, in the structure's order.", "Our list of phases has no other structure of this formula, so none was compared.", "The gap in r²SCAN is typically 20 to 30% too narrow, by our tests."], "structure": {"cell": {"a": 7.872, "b": 8.128, "c": 9.633, "beta": 118.6}, "sites": [["Zn", "2a", 0, 0, 0], ["B", "4e", 0.2813, 0.0524, 0.6288], ["S", "4e", 0.0021, 0.6243, 0.1662], ["S", "4e", 0.4453, 0.1482, 0.1674], ["O", "4e", -0.0001, 0.1329, 0.186], ["O", "4e", 0.0622, 0.7285, 0.619], ["O", "4e", 0.1268, 0.021, 0.6724], ["O", "4e", 0.2023, 0.0741, 0.4566], ["O", "4e", 0.2868, 0.0326, 0.088], ["O", "4e", 0.3697, 0.2024, 0.7181], ["O", "4e", 0.4187, 0.5809, 0.1666], ["O", "4e", 0.4525, 0.6917, 0.415]], "relaxed_in": "r²SCAN", "before_relaxation": {"source": "a calculated one from the Open Quantum Materials Database", "space_group": "P2_1/c", "cell": {"a": 7.703, "b": 8.072, "c": 9.414, "beta": 117.47}, "sites": [["Zn", "2a", 0, 0, 0], ["B", "4e", 0.2812, 0.0546, 0.628], ["S", "4e", 0.0016, 0.6286, 0.1685], ["S", "4e", 0.4524, 0.1498, 0.1675], ["O", "4e", 0.001, 0.1414, 0.1805], ["O", "4e", 0.0701, 0.7259, 0.621], ["O", "4e", 0.1214, 0.023, 0.6719], ["O", "4e", 0.2073, 0.0818, 0.4535], ["O", "4e", 0.2946, 0.0325, 0.0809], ["O", "4e", 0.3698, 0.2032, 0.7216], ["O", "4e", 0.4176, 0.5809, 0.1626], ["O", "4e", 0.4363, 0.6993, 0.4111]]}}, "values": {"formation_energy_eV_per_atom": -1.609, "energy_above_hull_meV_per_atom": 0, "cohesive_energy_eV_per_atom": 4.7, "band_gap_eV": 6.15, "gap_is_direct": true, "least_direct_gap_eV": 6.15, "density_g_per_cm3": 2.89, "volume_Å3_per_atom": 11.77, "magnetic_order": "none", "dimensions_of_bonding": 3, "is_polar": false, "nearest_neighbours_Å": {"S–O": 1.42, "B–O": 1.45, "Zn–O": 2.01}, "neighbours": {"Zn": "6 O (2 at 2.01, 2 at 2.09 and 2 at 2.11 Å) [ZnO₆ octahedron, angles 85 to 95°]", "B": "4 O at 1.45 to 1.49 Å", "S1 and S2": "4 O at 1.42 to 1.54 Å", "O1, O2 and O5": "1 S at 1.43 to 1.45 Å and 1 Zn at 2.01 to 2.11 Å (S–O–Zn 144 to 151°)", "O3, O4, O6 and O7": "1 B at 1.45 to 1.49 Å and 1 S at 1.52 to 1.54 Å (B–O–S 126 to 136°)", "O8": "1 S at 1.42 Å"}, "lowest_mixture_of_other_formulas": [{"formula": "B2S2O9", "space_group": "C2", "share_of_atoms": 0.565, "formation_energy_eV_per_atom": -1.733, "structure_is_from": "the Materials Project"}, {"formula": "ZnS2O7", "space_group": "P-1", "share_of_atoms": 0.435, "formation_energy_eV_per_atom": -1.439, "structure_is_by_analogy": true}], "energy_above_that_mixture_meV_per_atom": -4}, "notes_on_the_results": {"notes": ["DFT reaches this structure both by itself and after a learned potential has taken the relaxation's first steps. No distortion of lower symmetry was looked for, except any that an order of spins or orbitals brings, so the crystal may be unstable against one.", "Through its 6 O, Zn shares corners with 6 S. Through its 4 O, B shares corners with 4 S. Through its 4 O, S1 shares corners with 2 Zn and 2 B. Through its 4 O, S2 shares corners with 1 Zn and 2 B.", "The formation energy is relative to hcp Zn, α-rhombohedral B, orthorhombic S₈ and O₂ molecules.", "The relaxed crystal is itself among the listed phases, one from OQMD.", "No moments survive from a start with parallel spins.", "The band gap is direct, at Γ."]}, "run_times": {"relaxation_and_ground_state": ["The learned potential PET-MAD, first guess at the structure, which DFT may not use (46 atoms): 17 s on 4 vCPUs (AMD EPYC).", "r²SCAN single point, 3 runs (46 atoms): from 13 s (72 k-points) to 17 s (3×3×3 k-mesh, spin-polarised) on 16 vCPUs (AMD EPYC), summing to 46 s.", "r²SCAN relaxation, 2 runs (46 atoms): 20 s (16 k-points, 9 steps) and 24 s (3×3×3 k-mesh, 7 steps) on 16 vCPUs (AMD EPYC).", "r²SCAN single point with band energies, 2 runs (46 atoms, 3×3×3 k-mesh): 10 s (bands at 7 k-points) and 35 s (bands at 87 k-points) on 16 vCPUs (AMD EPYC).", "Together these used 37 vCPU-minutes."]}}